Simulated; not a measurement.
{"formula": "NaAlSiO4", "space_group": "Pca2_1", "property": "effective masses", "method": {"name": "r²SCAN without spin–orbit coupling or phonons, as the bare bands' conductivity masses, averaged over each edge's carriers at 300 K", "program": "The DFT code and BoltzTraP2 26.3.1", "known_error": "We have no test on bands as narrow as its holes', whose masses depend strongly on the functional, and whose real carriers often hop as small polarons, while in our tests the electrons' masses of 12 semiconductors were 8% off HSE06's."}, "notes": ["A carrier's mass is the harmonic mean over directions.", "The distance to the next band is the least at one k-point, among the states within 0.1 eV of the edge.", "The remaining notes are on the crystal's structure and ground state.", "The gap in r²SCAN is typically 20 to 30% too narrow, by our tests."], "values": {"electron_mass_mₑ": 0.5, "electron_density_of_states_mass_mₑ": 0.5, "effective_density_of_conduction_states_at_300_K_per_cm3": 8.7e+18, "conduction_bottom_at": "Γ", "distance_to_the_next_conduction_band_eV": 0.7, "hole_mass_mₑ": 6.3, "hole_masses_by_direction_mₑ": {"along c": 3.5, "along b": 9.3, "along a": 11}, "hole_density_of_states_mass_mₑ": 5.8, "effective_density_of_valence_states_at_300_K_per_cm3": 3.5e+20, "valence_top_at": "Γ", "distance_to_the_next_valence_band_eV": 0.0}, "structure": {"cell": {"a": 10.259, "b": 5.16, "c": 13.999}, "sites": [["Na", "4a", 0.0243, 0.0487, 0], ["Na", "4a", 0.2123, 0.5582, 0.2476], ["Al", "4a", 0.0274, 0.9404, 0.7491], ["Al", "4a", 0.2203, 0.5472, -0.003], ["Si", "4a", 0.0312, 0.4412, 0.6224], ["Si", "4a", 0.2225, 0.0468, 0.3741], ["O", "4a", 0.0024, 0.856, 0.1515], ["O", "4a", -0.0075, 0.6241, 0.7124], ["O", "4a", 0.0575, 0.4882, 0.0296], ["O", "4a", 0.0708, 0.9875, 0.3482], ["O", "4a", 0.1837, 0.483, 0.5975], ["O", "4a", 0.1908, 0.9628, 0.7825], ["O", "4a", 0.2632, 0.8754, 0.4667], ["O", "4a", 0.2444, 0.3517, 0.3979]], "relaxed_in": "r²SCAN", "starting_structure": "a measured one from the Crystallography Open Database"}, "ground_state": {"method": "r²SCAN", "program": "dft", "energy_above_hull_meV_per_atom": 0, "magnetic_order": "none"}, "run_times": {"this_property": ["r²SCAN single point with band energies, 6 runs (56 atoms, 16 k-points): from 31 s (bands at 22 k-points) to 3.9 min (bands at 320 k-points) on 16 vCPUs, summing to 14 min.", "BoltzTraP2, band interpolation and Boltzmann transport (56 atoms, 16 bands, 286 irreducible k-points): 10 s on 4 vCPUs (AMD EPYC).", "Together these used 3.7 vCPU-hours."]}}